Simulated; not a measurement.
{"title": "The residual resistivity of RuAl (CsCl type) with Nb on sites of Al, 11.8 for each 100 of all its sites, which is 24% of its Al sites", "composition, at.%": {"Ru": 50.0, "Al": 38.2, "Nb": 11.8}, "the perfect crystal": "RuAl (CsCl type), Pm-3m (221)", "series": ["The residual resistivity of RuAl (CsCl type) with Nb on sites of Al", "The residual resistivity of RuAl (CsCl type) with defects, about 12 for each 100 of all the crystal's sites", "The residual resistivity of aluminides with Nb on sites of Al, about 12 for each 100 of all the crystal's sites"], "method": "The Kubo–Greenwood formula, summed by our own script on the levels and velocities of plane-wave PAW DFT in VASP 6.6.1, in r²SCAN, PBEsol and LDA, all on structures that PBEsol relaxed at 400 eV on 2×2×2 k-points. Each method has one self-consistent run on each cell, on 8 other inequivalent k-points, at 400 eV, with a Gaussian smearing of 0.1 eV and the PBE PAW datasets Al, Nb_pv and Ru. The runs have no spin, and no moments were tried. A periodic cell conducts perfectly by itself, so each one's conductivity, as a mean over directions, was summed with an added scattering rate η of 0.1 to 0.5 eV (a Lorentzian's half width), and fitted to 1/(ρ + aη) + cη. The result is the cells' mean ρ, and the extrapolation is our own. The atoms are at rest, so it leaves out phonons, as well as grain boundaries, surfaces, spin–orbit coupling and localisation beyond the cell.", "structures found by": "Three supercells of different shapes each had 106 Ru and 106 Al sites. In each, 25 random Al atoms were replaced by Nb. Each cell was shaken and relaxed on the learned potential PET-MAD, and PBEsol then relaxed its atoms and its cell. The disorder is frozen in, and wasn't annealed. We didn't calculate whether the crystal would hold so much, or would hold it in this form, so a real film may instead have other defects, clusters or a second phase.", "our tests": "We compared about 680 of our results with about 3 defects for each 100 sites, in PBEsol, with the dilute limit by another method and program, which they needn't match exactly. In hosts with ample carriers, about 530 defects with no spin gave a median of 0.99 times that limit, with four fifths between 0.78 and 1.22 times, and all between 0.3 and 2.5. Another 70 weak scatterers, whose limit is under 5 µΩ·cm, gave 0.8 to 2.3 times, and 34 that were run with spin 0.2 to 1.9. In semimetals and other hosts with few carriers, 46 gave 0.1 to 3.3 times. That leaves out the cases that we call unresolved and ten whose guests lay in another place, and no larger amount was compared. The functionals share these errors, so their spread is no bound on them.", "lab check": "This method narrowly passed its lab check on crystals. r²SCAN (or PBEsol, for three with moments) was off by a factor of 1.32 on average, where our limit for passing is 1.35, against the measured residual resistivities of 21 crystals with 2 to 26% of vacancies or solutes. It gave 0.6 to 1.3 times the measured value, but 3.5 times for one nitride whose perfect crystal is unstable. It put in the right order all ten pairs that differ only in amount, and whose measured values differ by over 20%. None had interstitials or exchanged atoms, and none was of NiAl, TiN, Ru, Mo, Rh or Ir.", "results": {"r²SCAN": {"the residual resistivity, in µΩ·cm": 69.7, "the same from each cell alone, µΩ·cm": [63.1, 81.3, 64.7], "the same from η of 0.2 to 0.6 eV, µΩ·cm": 72.4, "the same for the perfect crystal, which should give zero, µΩ·cm": 0.2, "states at the Fermi level, per eV and atom": 0.51, "the perfect crystal's states there": 0.78}, "PBEsol": {"the residual resistivity, in µΩ·cm": 66.8, "the same from each cell alone, µΩ·cm": [61.5, 71.5, 67.4], "the same from η of 0.2 to 0.6 eV, µΩ·cm": 69.7, "the same for the perfect crystal, which should give zero, µΩ·cm": 0.2, "states at the Fermi level, per eV and atom": 0.57, "the perfect crystal's states there": 0.81}, "LDA": {"the residual resistivity, in µΩ·cm": 66.9, "the same from each cell alone, µΩ·cm": [61.8, 71.1, 67.7], "the same from η of 0.2 to 0.6 eV, µΩ·cm": 69.8, "the same for the perfect crystal, which should give zero, µΩ·cm": 0.2, "states at the Fermi level, per eV and atom": 0.56, "the perfect crystal's states there": 0.81}}, "the methods' range, as % of their mean": 4, "the resistivity over the number of defects for each 100 of all the sites, µΩ·cm": {"r²SCAN": 5.9, "PBEsol": 5.7, "LDA": 5.7}, "the relaxed cells, in PBEsol": {"density, g/cm³": 8.64, "the perfect crystal's density, g/cm³": 8.06, "swelling over the perfect crystal with as many sites, % by volume (unsure by 0.5 points or more)": 4.7, "the largest principal strain of any cell against the perfect crystal, at equal volumes, % (unsure by up to 2 points)": 0.1, "rms move of the atoms from their sites, Å": 0.05, "shortest and typical distance from an atom of the first element to the nearest of the second, Å": {"Nb–Nb": [3.05, 3.13], "Nb–Al": [2.89, 2.97], "Nb–Ru": [2.55, 2.59], "Al–Al": [2.92, 2.97], "Al–Ru": [2.56, 2.58], "Ru–Ru": [2.88, 2.97]}}, "the first cell": {"vectors, Å": [[-0.008, -12.104, 6.054], [3.015, -6.042, -12.091], [15.11, 3.034, 3.025]], "atoms, Å": [["Al", 4.55, -10.61, -7.6], ["Al", 4.56, -16.61, -4.49], ["Al", 4.57, -13.61, -4.53], ["Al", 4.52, -10.57, -1.46], ["Al", 4.5, -10.55, 1.5], ["Al", 4.48, -10.55, 4.52], ["Al", 4.55, -7.57, -4.5], ["Al", 4.53, -7.59, -1.45], ["Al", 4.49, -7.59, 1.49], ["Al", 4.51, -7.58, 4.51], ["Al", 4.54, -4.54, -7.59], ["Al", 4.53, -4.58, 1.52], ["Al", 7.53, -10.61, -7.59], ["Al", 4.5, -13.58, 1.52], ["Al", 4.52, -1.49, 1.52], ["Al", 7.55, -16.61, -4.53], ["Al", 7.52, -13.63, -4.52], ["Al", 7.57, -13.62, -1.51], ["Al", 7.57, -10.59, -4.53], ["Al", 7.56, -10.54, -1.48], ["Al", 7.57, -10.52, 1.52], ["Al", 7.58, -7.55, -7.59], ["Al", 7.57, -7.56, -1.46], ["Al", 7.56, -7.57, 1.53], ["Al", 7.52, -7.57, 4.51], ["Al", 7.55, -4.54, -7.57], ["Al", 7.56, -4.56, -1.47], ["Al", 7.57, -4.55, 1.52], ["Al", 7.58, -1.49, -1.47], ["Al", 10.58, -7.55, -7.6], ["Al", 10.59, -16.61, -4.5], ["Al", 10.58, -13.62, -1.51], ["Al", 10.55, -10.59, -4.54], ["Al", 10.6, -10.56, 1.52], ["Al", 10.59, -10.54, 4.52], ["Al", 10.58, -7.54, -4.54], ["Al", 10.59, -7.54, -1.46], ["Al", 10.6, -7.54, 1.5], ["Al", 10.56, -7.56, 4.48], ["Al", 13.59, -13.63, -4.51], ["Al", 10.6, -4.53, -7.58], ["Al", 10.63, -4.55, -4.53], ["Al", 10.59, -4.58, -1.5], ["Al", 10.57, -4.58, 1.49], ["Al", 10.57, -4.57, 4.53], ["Al", 10.6, -1.5, -1.51], ["Al", 10.58, -1.51, 1.49], ["Al", 13.56, -7.54, -7.55], ["Al", 10.57, 1.55, 1.51], ["Al", 13.57, -13.62, -1.48], ["Al", 13.58, -10.53, -1.5], ["Al", 13.57, -10.53, 1.54], ["Al", 13.59, -10.51, 4.56], ["Al", 13.56, -7.52, -4.57], ["Al", 13.57, -7.53, -1.48], ["Al", 13.57, -7.54, 1.58], ["Al", 13.6, -7.57, 4.51], ["Al", 13.61, -7.57, 7.56], ["Al", 13.58, -4.53, -7.56], ["Al", 13.55, -4.54, -4.55], ["Al", 13.55, -4.57, -1.46], ["Al", 13.55, -4.57, 1.55], ["Al", 13.59, -4.56, 4.52], ["Al", 13.58, -1.53, -4.52], ["Al", 13.55, -1.5, -1.51], ["Al", 16.61, -4.51, -7.57], ["Al", 16.58, -13.61, -1.51], ["Al", 16.57, -10.55, 1.54], ["Al", 1.48, -13.56, 1.5], ["Al", 16.59, -7.56, -1.47], ["Al", 1.48, -10.58, -1.47], ["Al", 1.51, -10.57, 1.46], ["Al", 1.52, -10.58, 4.54], ["Al", 16.58, -4.51, -4.57], ["Al", 1.49, -7.61, -1.48], ["Al", 1.51, -7.62, 1.53], ["Al", 4.57, -13.65, -7.55], ["Al", 1.49, -4.54, -1.48], ["Al", 1.53, -4.56, 1.52], ["Al", 1.5, -1.45, -1.5], ["Al", 4.54, -7.52, -10.58], ["Nb", 4.54, -13.57, -1.52], ["Nb", 4.58, -10.6, -4.51], ["Nb", 4.57, -7.56, -7.62], ["Nb", 4.53, -4.53, -4.55], ["Nb", 4.5, -4.6, -1.4], ["Nb", 4.5, -1.42, -1.47], ["Nb", 7.56, -10.54, 4.54], ["Nb", 7.59, -7.63, -4.53], ["Nb", 10.53, -13.62, -4.52], ["Nb", 7.67, -4.55, -4.51], ["Nb", 7.55, -4.57, 4.48], ["Nb", 7.53, -13.54, 1.53], ["Nb", 7.59, -1.5, 1.54], ["Nb", 10.59, -10.55, -1.47], ["Nb", 10.67, -1.51, -4.52], ["Nb", 13.52, -10.59, -4.54], ["Nb", 16.66, -10.67, -4.59], ["Nb", 13.56, -1.54, 1.44], ["Nb", 13.59, -1.52, 4.5], ["Nb", 13.57, 1.63, 1.53], ["Nb", 16.6, -10.59, -1.45], ["Nb", 16.6, -7.51, -4.5], ["Nb", 16.57, -4.63, -1.49], ["Nb", 16.57, -1.5, -4.61], ["Nb", 1.4, -4.5, -4.5], ["Ru", 0.02, -6.07, 3.01], ["Ru", 3.04, -18.11, -6.0], ["Ru", 3.04, -15.14, -6.01], ["Ru", 3.03, -15.13, -3.02], ["Ru", 3.02, -12.11, -6.05], ["Ru", 3.0, -12.07, -2.99], ["Ru", 3.01, -12.09, 0.01], ["Ru", 2.99, -12.08, 3.0], ["Ru", 3.03, -9.06, -9.1], ["Ru", 3.04, -9.07, -6.05], ["Ru", 3.03, -9.08, -2.98], ["Ru", 3.01, -9.07, -0.01], ["Ru", 3.0, -9.08, 3.02], ["Ru", 3.01, -6.04, -9.11], ["Ru", 2.99, -6.05, -6.04], ["Ru", 3.0, -6.07, -3.0], ["Ru", 2.97, -6.08, 0.03], ["Ru", 3.02, -6.07, 3.02], ["Ru", 2.99, -3.01, -6.04], ["Ru", 3.0, -3.0, -3.01], ["Ru", 2.99, -3.02, 0.03], ["Ru", 3.01, 0.04, 0.03], ["Ru", 6.04, -15.12, -6.03], ["Ru", 6.05, -15.12, -3.01], ["Ru", 6.06, -12.11, -6.05], ["Ru", 6.1, -12.08, -2.99], ["Ru", 6.05, -12.05, 0.01], ["Ru", 6.01, -12.06, 3.01], ["Ru", 6.06, -9.08, -9.1], ["Ru", 6.07, -9.09, -6.08], ["Ru", 6.05, -9.07, -2.97], ["Ru", 6.05, -9.07, 0.01], ["Ru", 6.01, -9.06, 3.0], ["Ru", 6.0, -9.08, 6.04], ["Ru", 6.07, -6.02, -9.09], ["Ru", 6.07, -6.05, -6.05], ["Ru", 6.05, -6.07, -2.99], ["Ru", 6.06, -6.07, 0.04], ["Ru", 6.01, -6.08, 2.99], ["Ru", 6.07, -3.04, -6.05], ["Ru", 6.05, -3.02, -2.99], ["Ru", 6.04, -3.03, 0.01], ["Ru", 6.0, -3.03, 3.0], ["Ru", 6.03, 0.05, 0.02], ["Ru", 9.04, -15.14, -2.99], ["Ru", 9.01, -12.11, -6.04], ["Ru", 9.02, -12.08, -3.0], ["Ru", 9.05, -12.09, 0.01], ["Ru", 9.1, -12.08, 3.04], ["Ru", 9.07, -9.08, -6.07], ["Ru", 9.08, -9.07, -3.0], ["Ru", 9.06, -9.05, 0.03], ["Ru", 9.08, -9.05, 3.0], ["Ru", 9.1, -9.05, 6.05], ["Ru", 9.05, -6.02, -9.06], ["Ru", 9.09, -6.05, -6.08], ["Ru", 9.09, -6.06, -2.99], ["Ru", 9.06, -6.05, 0.01], ["Ru", 9.07, -6.07, 3.01], ["Ru", 9.08, -3.02, -6.07], ["Ru", 9.08, -3.01, -2.98], ["Ru", 9.09, -3.04, -0.02], ["Ru", 9.13, -3.03, 3.02], ["Ru", 9.12, 0.03, -0.02], ["Ru", 12.1, -15.12, -3.0], ["Ru", 12.09, -12.14, -6.07], ["Ru", 12.1, -12.12, -2.99], ["Ru", 12.12, -12.07, 0.0], ["Ru", 12.11, -12.06, 3.06], ["Ru", 12.07, -9.04, -6.06], ["Ru", 12.07, -9.02, -3.02], ["Ru", 12.11, -9.04, 0.03], ["Ru", 12.07, -9.06, 3.03], ["Ru", 12.05, -9.02, 6.03], ["Ru", 12.12, -6.03, -9.07], ["Ru", 12.07, -6.05, -6.06], ["Ru", 12.08, -6.06, -3.02], ["Ru", 12.09, -6.05, 0.02], ["Ru", 12.06, -6.04, 3.05], ["Ru", 12.06, -6.08, 6.03], ["Ru", 12.09, -3.03, -6.06], ["Ru", 12.11, -3.05, -2.98], ["Ru", 12.05, -3.05, -0.01], ["Ru", 12.04, -3.05, 3.04], ["Ru", 12.06, 0.04, -0.02], ["Ru", 12.05, 0.02, 3.01], ["Ru", 15.07, -15.09, -2.99], ["Ru", 15.08, -12.12, -3.0], ["Ru", 15.02, -12.08, 0.01], ["Ru", 15.06, -12.07, 3.03], ["Ru", 15.07, -9.07, -6.06], ["Ru", 15.08, -9.05, -3.02], ["Ru", 15.08, -9.04, 0.02], ["Ru", 15.09, -9.07, 3.02], ["Ru", 15.13, -9.03, 6.03], ["Ru", 15.08, -6.02, -6.06], ["Ru", 15.05, -6.04, -3.02], ["Ru", 15.07, -6.07, 0.04], ["Ru", 15.09, -6.03, 3.03], ["Ru", 15.13, -6.09, 6.02], ["Ru", 15.07, -3.04, -6.07], ["Ru", 15.06, -3.04, -3.01], ["Ru", 15.09, -3.06, 0.02], ["Ru", 15.12, -3.04, 3.02], ["Ru", 15.1, 0.07, 0.02], ["Ru", 15.14, 0.03, 3.02]]}, "run_times": ["relaxations with the learned potential PET-MAD, and not DFT, 4 runs (212 atoms): 14 to 30 s each on 4 vCPUs (AMD EPYC, Intel Xeon).", "PBEsol relaxation, in VASP, 4 runs (212 atoms): 563 to 3,554 s each on 32 vCPUs (AMD EPYC, Intel Xeon).", "r²SCAN single point with optical matrix elements, in VASP, 6 runs (212 atoms): 1,900 to 7,089 s each on 32 vCPUs (AMD EPYC).", "PBEsol single point with optical matrix elements, in VASP, 6 runs (212 atoms): 965 to 3,568 s each on 32 vCPUs (AMD EPYC, Intel Xeon).", "LDA single point with optical matrix elements, in VASP, 6 runs (212 atoms): 1,950 to 2,984 s each on 32 vCPUs (AMD EPYC)."]}